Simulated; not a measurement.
{"formula": "TlMgSbTe3", "space_group": "P2_1/m", "property": "relaxed structure and formation energy", "method": {"name": "r²SCAN+rVV10", "program": "our DFT code"}, "notes": ["A learned potential took the relaxation's first steps, and DFT finished it. No distortion of lower symmetry was looked for, except any that an order of spins or orbitals brings, so the crystal may be unstable against one.", "The values with spin–orbit coupling rest on a further run, with no atom moved. All the others leave it out. In our tests on six compounds, our DFT code and VASP differed by 0.01 eV per atom on average in the coupling's effect on the formation energy.", "The hull is built from a list of measured and predicted phases of these elements, in the same method. Most of those were relaxed by a learned potential and then loosely by DFT, which in a few left the potential's cell as it was.", "Without spin–orbit coupling, which lowers free atoms of Tl, Pb, Bi and Po, the cohesive energy is too high.", "A label such as Te1 counts that element's sites, in the structure's order.", "Our list of phases has no other structure of this formula, so none was compared.", "Without spin–orbit coupling, a narrow gap in r²SCAN+rVV10 of a compound of Sb, Te, Hg or Tl can be too wide as well as too narrow.", "With spin–orbit coupling a gap in r²SCAN+rVV10 is usually too narrow, so it needn't be nearer the real one than the gap without."], "structure": {"cell": {"a": 9.123, "b": 4.488, "c": 10.201, "beta": 103.58}, "sites": [["Tl", "2e", 0.1971, 0.25, 0.2369], ["Mg", "2e", 0.0874, 0.25, 0.6086], ["Sb", "2e", 0.6704, 0.25, 0.1234], ["Te", "2e", 0.1049, 0.25, 0.8852], ["Te", "2e", 0.5566, 0.25, 0.836], ["Te", "2e", 0.7754, 0.25, 0.474]], "relaxed_in": "r²SCAN+rVV10", "before_relaxation": {"source": "a calculated one from the Alexandria database", "space_group": "P2_1/m", "cell": {"a": 9.346, "b": 4.522, "c": 10.368, "beta": 104.19}, "sites": [["Tl", "2e", 0.1953, 0.25, 0.2324], ["Mg", "2e", 0.0866, 0.25, 0.6081], ["Sb", "2e", 0.6693, 0.25, 0.1271], ["Te", "2e", 0.108, 0.25, 0.8832], ["Te", "2e", 0.5544, 0.25, 0.8398], ["Te", "2e", 0.7784, 0.25, 0.4733]]}}, "values": {"formation_energy_eV_per_atom": -0.466, "energy_above_hull_meV_per_atom": 39, "cohesive_energy_eV_per_atom": 2.88, "band_gap_eV": 1.04, "gap_is_direct": false, "least_direct_gap_eV": 1.1, "density_g_per_cm3": 6.0, "volume_Å3_per_atom": 33.84, "magnetic_order": "none", "formation_energy_with_spin_orbit_eV_per_atom": -0.437, "band_gap_with_spin_orbit_eV": 0.83, "least_direct_gap_with_spin_orbit_eV": 0.89, "dimensions_of_bonding": 3, "is_polar": false, "nearest_neighbours_Å": {"Mg–Te": 2.79, "Sb–Te": 2.87, "Tl–Te": 3.38}, "neighbours": {"Tl": "7 Te at 3.38 to 3.67 Å", "Mg": "4 Te (3 at 2.79 and 1 at 2.86 Å) [MgTe₄ tetrahedron]", "Sb": "6 Te at 2.87 to 3.48 Å", "Te1": "1 Mg at 2.79 Å, 2 Sb at 3.05 Å and 3 Tl (1 at 3.49 and 2 at 3.55 Å)", "Te2": "3 Sb (1 at 2.87 and 2 at 3.15 Å) and 2 Tl at 3.38 Å", "Te3": "3 Mg (2 at 2.79 and 1 at 2.86 Å), 1 Sb at 3.48 Å and 2 Tl at 3.67 Å"}, "shortest_distances_of_other_pairs_Å": {"Mg–Mg": 3.29, "Mg–Sb": 3.82}, "lowest_mixture_of_other_formulas": [{"formula": "TlSbTe2", "space_group": "R-3m", "share_of_atoms": 0.667, "formation_energy_eV_per_atom": -0.243, "structure_is_from": "the Materials Project"}, {"formula": "MgTe", "space_group": "P6_3mc", "share_of_atoms": 0.333, "formation_energy_eV_per_atom": -1.029, "structure_is_from": "the Materials Project"}], "energy_above_that_mixture_meV_per_atom": 39}, "notes_on_the_results": {"notes": ["Through its 7 Te, Tl shares faces with 2 Tl, edges with 2 Tl, 3 Mg and 4 Sb, and corners with 3 Mg and 6 Sb. Through its 4 Te, Mg shares edges with 3 Tl, 2 Mg and 2 Sb, and corners with 3 Tl, 2 Mg (Mg–Te–Mg 107°) and 1 Sb. Through its 6 Te, Sb shares edges with 4 Tl, 2 Mg and 4 Sb, and corners with 6 Tl and 1 Mg.", "The formation energy is relative to hcp Tl, hcp Mg, rhombohedral Sb and trigonal Te.", "No moments survive from a start with parallel spins.", "The band gap is indirect, from a point near k = (0, 0.36, 0.5) to a point near k = (0.15, 0, −0.18). The least direct gap lies at a point near k = (0.15, 0, −0.21). Here k is in the reciprocal axes of the conventional cell."], "on_the_method": {"known_error": "On compounds with a large volume per atom in our tests, it missed measured formation enthalpies by 0.06 eV per atom and volumes by 1.7% on average. Its competing phases and elements may have used any of our builds. Put on one zero, their energies agreed within 0.13 meV per atom in nine of ten, but about one magnetic run in fifty ended in another state."}}, "run_times": {"relaxation_and_ground_state": ["The learned potential PET-MAD, first guess at the structure, which DFT may not use (12 atoms): 18 s on 4 vCPUs (AMD EPYC).", "Our DFT code, r²SCAN+rVV10 single point, 2 runs (12 atoms): 16 s (18 k-points) and 39 s (30 k-points, spin-polarised) on 4 vCPUs (Intel Xeon).", "Our DFT code, r²SCAN+rVV10 relaxation, 2 runs (12 atoms): 24 s (30 k-points, 9 steps) and 25 s (100 k-points, 5 steps) on 16 vCPUs (Intel Xeon).", "Our DFT code, r²SCAN+rVV10 single point with band energies, 3 runs (12 atoms, 30 k-points): from 11 s (bands at 49 k-points) to 28 s (bands at 70 k-points) on 16 vCPUs (Intel Xeon), summing to 51 s.", "Our DFT code, r²SCAN+rVV10 single point with band energies (12 atoms, 30 k-points, bands at 19 k-points): 38 s on 4 vCPUs (Intel Xeon).", "Our DFT code, r²SCAN+rVV10+SOC single point with band energies, 2 runs (12 atoms, 18 k-points): 22 s (with a search for the band edges over many further k-points) and 24 s (bands at 16 k-points) on 16 vCPUs (Intel Xeon).", "Together these used 46 vCPU-minutes."]}}